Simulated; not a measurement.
{"formula": "Fe3AlC", "space_group": "R-3m", "property": "surface energy and work function", "of": {"face": "(1 1 -2 0)", "terminations": ["2 Fe, with FeAlC at 1.33 Å beneath it as cut", "FeAlC, with 2 Fe at 1.33 Å beneath it as cut"]}, "method": {"name": "r²SCAN on a slab", "program": "dft", "known_error": "In our r²SCAN tests on four faces of Fe and Ni, work functions were 0.25 to 1.0 eV too low, and Fe's mean surface energy matched measurement; other magnets' are untested."}, "notes": ["The slab was started in the crystal's magnetic order, and no other was tried at the face.", "The surface stress is rough: in our test on one face of a metal, it went from 0.8 to 1.9 N/m with the mesh and the thickness.", "The moments are sizes, for each element's outermost atoms, however deep those lie. Each is within a sphere whose radius is about 0.4 of its atom's shortest bond, so a change in that bond at the face changes the value by that alone.", "The cut breaks 28.7 Fe–Al (2.65 to 2.75 Å), 28.7 Fe–Fe (2.65 to 2.75 Å) and 9.6 Fe–C (1.91 Å) bonds per nm², for the two new faces together.", "The slab's two sides differ, so its energy and stress are their means, and any pair of numbers is in the order of the terminations.", "The slab is bare and stoichiometric. A learned potential (PET-OMat) chose its cut and starting positions, from which r²SCAN relaxed it, with its middle held. A reconstruction may have been missed, and no other thickness was tried.", "The remaining notes are on the crystal's structure and ground state.", "r²SCAN puts the magnetic metals Cr, Fe and Co too low in energy beside many of their compounds, so one that has been made can seem unstable, most of all where that element is among its competing phases.", "r²SCAN can give a metal moments that are too large, or that the real one lacks, and can choose the wrong order."], "values": {"mean_surface_energy_J_per_m2": 2.43, "work_function_eV": [4.05, 4.44], "mean_tensile_surface_stress_averaged_over_directions_N_per_m": 1.2, "outer_atoms_move_out_from_slab_middle_A": [{"Fe": -0.17}, {"Fe": -0.06, "Al": -0.18, "C": 0.08}], "moment_within_spheres_of_topmost_atoms_μB": [{"Fe": 2.51}, {"Fe": 2.19}], "their_moment_within_spheres_in_the_crystal_μB": [{"Fe": 2.13}, {"Fe": 2.13}]}, "structure": {"cell": {"a": 5.303, "c": 6.837}, "sites": [["Fe", "9d", 0.5, 0, 0.5], ["Al", "3b", 0, 0, 0.5], ["C", "3a", 0, 0, 0]], "relaxed_in": "r²SCAN", "starting_structure": "a calculated one from the Materials Project", "slab": {"atoms": 40, "thickness_A": 10.6, "surface_cell": {"a": 5.49, "b": 7.63, "gamma": 87.2}}}, "ground_state": {"method": "r²SCAN", "program": "dft", "energy_above_hull_meV_per_atom": 118, "magnetic_order": "antiferromagnetic"}, "notes_on_the_results": {"notes": ["Another cut of this face gives 2.28 J/m².", "The remaining notes are on the crystal's structure and ground state.", "The crystal's relaxation began in space group Pm-3m with 5 atoms in the primitive cell, and didn't keep that symmetry."]}, "run_times": {"this_property": ["The learned potential PET-OMat, first guess at the structure, which DFT may not use (10 atoms): 15 s on 4 vCPUs (Intel Xeon).", "The learned potential PET-OMat, screening and relaxations of candidate slabs, 3 runs (at most 96 atoms): from 39 s (1 face) to 2.0 min (12 faces) on 16 vCPUs (Intel Xeon), summing to 3.4 min.", "r²SCAN relaxation in a fixed cell, 5 runs (spin-polarised, cell with vacuum): from 75 s to 2.4 min (both of those: 40 atoms, 35 k-points, 5 steps) on 16 vCPUs (AMD EPYC), summing to 9.3 min.", "r²SCAN single point, 8 runs (spin-polarised): from 65 s (10 atoms, 2,000 k-points) to 3.4 min (40 atoms, 80 k-points, cell with vacuum) on 16 vCPUs (AMD EPYC), summing to 15 min.", "Together these used 7.3 vCPU-hours.", "These runs were for 5 cuts of its faces together."]}}